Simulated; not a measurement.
{"formula": "Rh2Pt8Sn", "space_group": "C2/m", "property": "orbital make-up of the electronic states", "method": {"name": "r²SCAN, with Löwdin's projections of the states", "program": "our DFT code", "known_error": "In our tests on 61 crystals, our DFT code and VASP agreed within 0.05 eV on a centre and 1 point on a share nine times in ten, but another choice of orbitals often changes a share by 10 to 60% of itself, and typically moves a centre by 0.1 eV, or by 0.3 for an early metal's d and 0.7 for a metal's p."}, "notes": ["Our DFT code projects the states on free atoms' orbitals, made orthogonal by Löwdin's method, and our own script averages over energy, so counts and shares are approximate.", "A shell's centre is the mean energy of the middle 80% of its filled states, over all its element's atoms, and its marks are the means around their 10% and 90% points. Its count includes its share of the bonds, so a formally empty shell has one too.", "Energies are from the Fermi level, and states are counted down to −12 eV, or −17 for Sn 5s and Sn 5p. A shell may have gaps between its marks, so its centre is a mean and needn't be a level. Weight in a distant band can pull a mark far out, and the centre too.", "Densities of states are of both spins, and are converged to about 5%, except beside narrow peaks and in dips. Those at the Fermi level are averaged over about 0.1 eV, so beside a steep edge they take in its tail.", "The rest of the states lies in shells that aren't named, such as most elements' outer s, or in no orbital, as between the atoms. Most metals' empty p shells aren't projected on, so their neighbours' counts and shares take in part of that weight.", "These states are calculated without spin–orbit coupling, which would split Pt 5d and Sn 5p.", "The remaining notes are on the crystal's structure and ground state.", "The magnetic orders were compared without spin–orbit coupling, which is strong on Rh, and can change which is lowest.", "r²SCAN can give a metal moments that are too large, or that the real one lacks, and can choose the wrong order."], "structure": {"cell": {"a": 14.255, "b": 3.944, "c": 6.255, "beta": 105.17}, "sites": [["Rh", "4i", 0.275, 0, 0.3677], ["Pt", "4i", 0.0942, 0, 0.4532], ["Pt", "4i", 0.1835, 0, 0.9144], ["Pt", "4i", 0.3611, 0, 0.8107], ["Pt", "4i", 0.4523, 0, 0.275], ["Sn", "2a", 0, 0, 0]], "relaxed_in": "r²SCAN", "starting_structure": "a calculated one from the Alexandria database"}, "values": {"filled_shells": {"Rh 4d": {"electrons_per_atom": 8.2, "centre_eV": -2.65, "lower_mark_eV": -5.5, "upper_mark_eV": -0.4}, "Pt 5d": {"electrons_per_atom": 9.0, "centre_eV": -3.47, "lower_mark_eV": -6.0, "upper_mark_eV": -0.8}, "Sn 5s": {"electrons_per_atom": 1.3, "centre_eV": -8.98, "lower_mark_eV": -10.8, "upper_mark_eV": -2.7}, "Sn 5p": {"electrons_per_atom": 2.6, "centre_eV": -5.3, "lower_mark_eV": -7.8, "upper_mark_eV": -1.8}}, "states_at_the_fermi_level_per_eV_per_atom": 1.05, "mean_states_per_eV_per_atom_in_ranges_from_the_fermi_level": {"−1.5 to 0 eV": 1.17, "−0.3 to 0 eV": 1.21, "0 to 0.3 eV": 0.99, "0 to 1.5 eV": 0.58}, "shares_at_the_fermi_level_percent": {"Pt 5d": 65, "Rh 4d": 29, "Sn 5p": 1, "Sn 5s": 1, "the rest": 5}, "states_at_the_fermi_level_per_eV_per_atom_of_its_element": {"Rh 4d": 1.68, "Pt 5d": 0.93, "Sn 5s": 0.071, "Sn 5p": 0.13}}, "ground_state": {"method": "r²SCAN", "program": "our DFT code", "energy_above_hull_meV_per_atom": 37, "magnetic_order": "ferromagnetic"}, "notes_on_the_results": {"notes": ["Within 1.5 eV of the Fermi level the density of states, per eV and atom and averaged over about 0.1 eV, is highest (1.31) at −0.30 eV. Within 1.5 eV of the Fermi level it is lowest (0.36) at +1.05 eV."]}, "run_times": {"this_property": ["Our DFT code, r²SCAN single point with density of states (11 atoms, 486 k-points, 3,179-point k-mesh for the density of states, spin-polarised): 3.1 min on 16 vCPUs (AMD EPYC)."]}}